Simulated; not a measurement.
{"formula": "CuScSe2", "space_group": "Pnma", "property": "electric field gradients and quadrupole couplings", "method": {"name": "r²SCAN", "program": "dft", "known_error": "In our tests on 74 crystals, 83 quadrupole couplings of various elements lay typically 10% from the measured ones, and within 25% four times in five, though small ones can be far off."}, "notes": ["The gradients are for atoms at rest. Vzz is the tensor's principal value of largest size. A coupling is the size of eQVzz/h, for the isotope's tabulated quadrupole moment Q (Stone, IAEA, INDC(NDS)-0833, 2021). A site's number counts its element's sites in the structure's order.", "The remaining notes are on the crystal's structure and ground state.", "r²SCAN puts Cu's and Ag's filled d levels too high, so such a compound's gap is typically 0.6 to 1.1 eV too narrow, and can close."], "values": {"sites": {"Cu": {"Vzz_1e21_V_per_m2": -2.48, "asymmetry": 0.32, "Vzz_axis": "towards a neighbouring Se", "isotope": "63Cu", "quadrupole_coupling_size_MHz": 13.2, "highest_NQR_line_MHz": 6.69}, "Sc": {"Vzz_1e21_V_per_m2": 0.39, "asymmetry": 0.48, "isotope": "45Sc", "quadrupole_coupling_size_MHz": 2.09, "highest_NQR_line_MHz": 0.437}, "Se1": {"Vzz_1e21_V_per_m2": -9.52, "asymmetry": 0.24}, "Se2": {"Vzz_1e21_V_per_m2": 9.18, "asymmetry": 0.31}}}, "structure": {"cell": {"a": 13.348, "b": 3.917, "c": 6.36}, "sites": [["Cu", "4c", 0.0486, 0.25, 0.1192], ["Sc", "4c", 0.369, 0.25, 0.9808], ["Se", "4c", 0.045, 0.25, 0.7357], ["Se", "4c", 0.2131, 0.25, 0.2639]], "relaxed_in": "r²SCAN", "starting_structure": "a calculated one from the Alexandria database"}, "ground_state": {"method": "r²SCAN", "program": "dft", "energy_above_hull_meV_per_atom": 10, "magnetic_order": "none"}, "notes_on_the_results": {"notes": ["By Löwdin's projections, Cu's d orbitals hold 9.81 electrons, and dxy + dx²−y² − (dxz + dyz)/2 − dz² is +0.01, with z along the axis of Vzz. These counts move charge from anions to cations, so they compare only between sites with like neighbours, and to about 0.03 electron. A positive imbalance makes Vzz more positive, but uneven p orbitals, which aren't counted, often outweigh it.", "The remaining notes are on the crystal's structure and ground state.", "The crystal lies 10 meV per atom above another structure of this formula, one from the Materials Project in space group C2/m."]}, "run_times": {"this_property": ["r²SCAN single point with electric field gradients (16 atoms, 112 k-points): 43 s on 4 vCPUs (Intel Xeon).", "r²SCAN single point (16 atoms, 112 k-points): 64 s on 4 vCPUs (Intel Xeon).", "Together these used 7.1 vCPU-minutes."]}}